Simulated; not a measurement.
{"formula": "MgTi2MnIr2Ga2", "space_group": "P-4m2", "property": "magnetic ordering temperature, exchange couplings and magnons", "method": {"name": "r²SCAN linear response, with a classical Monte Carlo", "program": "The DFT code and UppASD 6.0.2"}, "notes": ["The spins are turned slightly, with all the electrons free to relax, and the energy is mapped on E = −Σ J e·e over pairs of unit vectors, so a positive J favours parallel spins.", "The magnons are from linear spin-wave theory without anisotropy.", "The Curie–Weiss temperature is much rougher than an ordering temperature, and can have the wrong sign where couplings compete.", "A coupling's neighbours are the number of such pairs that an atom of its first site has, on average.", "The values leave out spin–orbit coupling.", "The remaining notes are on the crystal's structure and ground state.", "r²SCAN can give a metal moments that are too large, or that the real one lacks, and can choose the wrong order."], "caution": "Some of these results are doubtful; see the notes after them.", "values": {"neel_temperature_K": 354, "mean_field_temperature_K": 516, "curie_weiss_temperature_K": -439, "model_keeps_the_order": true, "magnon_bandwidth_meV": 65, "fastest_magnon_speed_km_per_s": 28, "slowest_magnon_speed_km_per_s": 16, "mean_spins_with_what_they_induce_μB": {"Mn": 4.54}, "chief_couplings": [{"pair": "Mn–Mn", "distance_Å": 4.42, "neighbours": 4, "spins": "opposed", "J_meV": -27.6}, {"pair": "Mn–Mn", "distance_Å": 6.03, "neighbours": 2, "spins": "opposed", "J_meV": -1.1}, {"pair": "Mn–Mn", "distance_Å": 6.25, "neighbours": 4, "spins": "parallel", "J_meV": 3.0}, {"pair": "Mn–Mn", "distance_Å": 8.69, "neighbours": 8, "spins": "opposed", "J_meV": -1.4}]}, "structure": {"cell": {"a": 4.417, "c": 6.033}, "sites": [["Mg", "1a", 0, 0, 0], ["Ti", "2g", 0, 0.5, 0.2566], ["Mn", "1c", 0.5, 0.5, 0.5], ["Ir", "1b", 0.5, 0.5, 0], ["Ir", "1d", 0, 0, 0.5], ["Ga", "2g", 0, 0.5, 0.7451]], "relaxed_in": "r²SCAN", "starting_structure": "a calculated one from the Open Quantum Materials Database"}, "ground_state": {"method": "r²SCAN", "program": "dft", "energy_above_hull_meV_per_atom": 35, "magnetic_order": "antiferromagnetic"}, "notes_on_the_results": {"notes": ["In this calculation it is an insulator, with a gap of 0.13 eV. That is judged on a k-mesh, between whose points so narrow a gap may close.", "All of one atom's couplings add up to: Mn +133 meV. In such a sum each counts as positive where it favours this order. The model fades them out between 7 and 14 Å, and each sum is of the faded ones, though the chief couplings are given whole. In the model, parallel spins lie 123 meV per spin above this order, with the structure held.", "In the model this order is stable against every small turn, so no spiral, canting or other order lies lower.", "The response is on a k-mesh of 147 points, with a smearing of 0.05 eV. The DFT code warned that this smearing is too wide for a gap on that mesh, so the couplings may be far from those at 0 K."]}, "run_times": {"this_property": ["r²SCAN single point (16 atoms, 75 k-points, spin-polarised, light settings): 24 s on 4 vCPUs (Intel Xeon).", "r²SCAN single point with exchange couplings (16 atoms, 147 k-points, spin-polarised): 2.9 min on 16 vCPUs (Intel Xeon).", "UppASD, classical Heisenberg Monte Carlo temperature scan with the model's ground state and spin waves (2 spins and 104 couplings per cell, supercells of some thousands of spins): 2.3 min on 2 vCPUs (AMD EPYC).", "Together these used 53 vCPU-minutes."]}}